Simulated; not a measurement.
{"material": "amorphous Si₀.₉Hf₀.₁O₁.₄₅N₀.₃₆ on 4H-SiC", "family": "amorphous insulators on GaN and silicon carbide", "design": {"channel": "4H-SiC", "host": "Si", "guest": "Hf", "share": 0.1, "nitrogen": 0.2}, "what": "one periodic stack of amorphous Si₀.₉Hf₀.₁O₁.₄₅N₀.₃₆ and 4H-SiC(0001), with two interfaces", "formula": "Hf4C120H24N16O66Si155", "method": "Quenched from the melt with the learned potential PET-MAD, and partly relaxed in r²SCAN with the channel's inner planes held. The barriers use this stack's line-up, HSE06 edges for the channel, and dielectric-dependent PBE0 edges for the vibrating glass. The channel is two mirrored halves, whose backs are capped with hydrogen and face each other across a gap.", "check_against_measurements": {"summary": "Barriers for holes were compared with 18 photoemission values from three groups, mostly of simple oxides on GaN. A change of insulator within one group's values was 0.63 eV off, against 1.03 eV for predicting no change, but among the metal oxides alone it was hardly better than predicting no change. Barriers for electrons failed the same check (1.6 eV off, no better than no change), and oxynitrides, the interface's own dipole and the other properties are unchecked.", "properties": {"barrier for holes": {"bar": "missed, with an error in a change of 0.63 eV, where 0.5 was allowed and predicting no change gives 1.03", "least_change_taken_as_resolved": "0.65 eV"}}, "failed": {"barrier for electrons": "an error in a change of 1.63 eV, against a bar of 0.50 and 1.60 for predicting no change"}}, "known_limit": "Against 12 measured cases on GaN and SiC, ten of this method's conduction edges were within about 0.8 eV, as often high as low. MgO's was about 3 eV too low, and that of an oxide of Al and Ti 1.5 eV too high. So a change in the barrier for electrons between insulators was no better than predicting none.", "caveats": ["By our own rule, a cell is partly crystallised if its cations' strongest Bragg peak is over half a perfect crystal's. Glassy ones have 0.15 to 0.4 of it, and some lie between.", "The hybrid's gaps of these glasses can miss those of real films by about 2 eV either way. Silica's is 9.9 eV against a measured 8.9 (Afanas'ev and Stesmans, 2000), and MgO's barriers on GaN are 2.3 eV for holes and 0.1 for electrons, against a measured 1.2 and 2.8 (Supardan and colleagues, 2019)."], "against_photoemission": "This very pair wasn't compared. In the check's SiO₂ on 4H-SiC, the insulator's conduction edge over the channel's valence edge is 0.13 eV above one group's measured value, and the barrier for holes is 0.88 eV above one group's measured value. Nitrogen moves the valence edge, and this design may miss by another amount.", "quench_ps": 13.8, "partly_crystallised": false, "strongest_bragg_peak_of_the_cations": 0.258, "barriers_ev": {"electrons": 3.85, "holes": 0.598}, "r2scan_gap_at_one_k_point_ev": 0.967, "largest_force_left_ev_angstrom": 0.054, "structure_from_learned_potential": {"lattice_angstrom": [[9.228, 5.328, 0.0], [-9.228, 5.328, 0.0], [0.0, 0.0, 45.995]], "sites_fractional": [["Si", 0.9963, 0.506, 0.5949], ["Si", 0.1572, 0.8369, 0.5968], ["Si", 0.999, 0.0048, 0.5947], ["Si", 0.1627, 0.3344, 0.5963], ["Si", 0.3276, 0.671, 0.5971], ["Si", 0.3375, 0.1739, 0.5935], ["Si", 0.5, 0.5009, 0.5938], ["Si", 0.6646, 0.8296, 0.5945], ["Si", 0.4955, 0.9916, 0.5996], ["Si", 0.6631, 0.3333, 0.5947], ["Si", 0.8272, 0.6654, 0.593], ["Si", 0.8325, 0.1679, 0.5959], ["C", 0.1634, 0.672, 0.5824], ["C", 0.3315, 0.9993, 0.5844], ["C", 0.1657, 0.1692, 0.5819], ["C", 0.3294, 0.5022, 0.5839], ["C", 0.4978, 0.832, 0.5828], ["C", 0.5009, 0.3362, 0.5794], ["C", 0.6644, 0.6667, 0.58], ["C", 0.8315, 0.0011, 0.5824], ["C", 0.662, 0.1625, 0.5845], ["C", 0.8293, 0.4997, 0.5811], ["C", 0.9942, 0.8361, 0.5816], ["C", 0.9976, 0.3371, 0.5827], ["Si", 0.1664, 0.668, 0.5412], ["Si", 0.3334, 0.9992, 0.5418], ["Si", 0.1664, 0.1672, 0.5407], ["Si", 0.3321, 0.5004, 0.5415], ["Si", 0.4993, 0.8332, 0.5414], ["Si", 0.5005, 0.3341, 0.5397], ["Si", 0.6663, 0.6664, 0.5398], ["Si", 0.8331, 0.0001, 0.5408], ["Si", 0.6652, 0.165, 0.5418], ["Si", 0.8324, 0.4997, 0.5403], ["Si", 0.9992, 0.8341, 0.5405], ["Si", 0.9997, 0.3343, 0.5412], ["C", 0.1667, 0.5, 0.5275], ["C", 0.3333, 0.8333, 0.5275], ["C", 0.1667, 1.0, 0.5275], ["C", 0.3333, 0.3333, 0.5275], ["C", 0.5, 0.6667, 0.5275], ["C", 0.5, 0.1667, 0.5275], ["C", 0.6667, 0.5, 0.5275], ["C", 0.8333, 0.8333, 0.5275], ["C", 0.6667, 1.0, 0.5275], ["C", 0.8333, 0.3333, 0.5275], ["C", 0.0, 0.6667, 0.5275], ["C", 0.0, 0.1667, 0.5275], ["Si", 0.1667, 0.5, 0.4863], ["Si", 0.3333, 0.8333, 0.4863], ["Si", 0.1667, 1.0, 0.4863], ["Si", 0.3333, 0.3333, 0.4863], ["Si", 0.5, 0.6667, 0.4863], ["Si", 0.5, 0.1667, 0.4863], ["Si", 0.6667, 0.5, 0.4863], ["Si", 0.8333, 0.8333, 0.4863], ["Si", 0.6667, 1.0, 0.4863], ["Si", 0.8333, 0.3333, 0.4863], ["Si", 0.0, 0.6667, 0.4863], ["Si", 0.0, 0.1667, 0.4863], ["C", 0.1667, 0.6667, 0.4726], ["C", 0.3333, 0.0, 0.4726], ["C", 0.1667, 0.1667, 0.4726], ["C", 0.3333, 0.5, 0.4726], ["C", 0.5, 0.8333, 0.4726], ["C", 0.5, 0.3333, 0.4726], ["C", 0.6667, 0.6667, 0.4726], ["C", 0.8333, 0.0, 0.4726], ["C", 0.6667, 0.1667, 0.4726], ["C", 0.8333, 0.5, 0.4726], ["C", 0.0, 0.8333, 0.4726], ["C", 0.0, 0.3333, 0.4726], ["Si", 0.1667, 0.6667, 0.4316], ["Si", 0.3333, 0.0, 0.4316], ["Si", 0.1667, 0.1667, 0.4316], ["Si", 0.3333, 0.5, 0.4316], ["Si", 0.5, 0.8333, 0.4316], ["Si", 0.5, 0.3333, 0.4316], ["Si", 0.6667, 0.6667, 0.4316], ["Si", 0.8333, 0.0, 0.4316], ["Si", 0.6667, 0.1667, 0.4316], ["Si", 0.8333, 0.5, 0.4316], ["Si", 0.0, 0.8333, 0.4316], ["Si", 0.0, 0.3333, 0.4316], ["C", 1.0, 0.5, 0.418], ["C", 0.1667, 0.8333, 0.418], ["C", 0.0, 0.0, 0.418], ["C", 0.1667, 0.3333, 0.418], ["C", 0.3333, 0.6667, 0.418], ["C", 0.3333, 0.1667, 0.418], ["C", 0.5, 0.5, 0.418], ["C", 0.6667, 0.8333, 0.418], ["C", 0.5, 1.0, 0.418], ["C", 0.6667, 0.3333, 0.418], ["C", 0.8333, 0.6667, 0.418], ["C", 0.8333, 0.1667, 0.418], ["Si", 1.0, 0.5, 0.3768], ["Si", 0.1667, 0.8333, 0.3768], ["Si", 0.0, 0.0, 0.3768], ["Si", 0.1667, 0.3333, 0.3768], ["Si", 0.3333, 0.6667, 0.3768], ["Si", 0.3333, 0.1667, 0.3768], ["Si", 0.5, 0.5, 0.3768], ["Si", 0.6667, 0.8333, 0.3768], ["Si", 0.5, 1.0, 0.3768], ["Si", 0.6667, 0.3333, 0.3768], ["Si", 0.8333, 0.6667, 0.3768], ["Si", 0.8333, 0.1667, 0.3768], ["C", 0.1667, 0.6667, 0.3631], ["C", 0.3333, 0.0, 0.3631], ["C", 0.1667, 0.1667, 0.3631], ["C", 0.3333, 0.5, 0.3631], ["C", 0.5, 0.8333, 0.3631], ["C", 0.5, 0.3333, 0.3631], ["C", 0.6667, 0.6667, 0.3631], ["C", 0.8333, 0.0, 0.3631], ["C", 0.6667, 0.1667, 0.3631], ["C", 0.8333, 0.5, 0.3631], ["C", 0.0, 0.8333, 0.3631], ["C", 0.0, 0.3333, 0.3631], ["H", 0.1667, 0.6667, 0.3399], ["H", 0.3333, 0.0, 0.3399], ["H", 0.1667, 0.1667, 0.3399], ["H", 0.3333, 0.5, 0.3399], ["H", 0.5, 0.8333, 0.3399], ["H", 0.5, 0.3333, 0.3399], ["H", 0.6667, 0.6667, 0.3399], ["H", 0.8333, 0.0, 0.3399], ["H", 0.6667, 0.1667, 0.3399], ["H", 0.8333, 0.5, 0.3399], ["H", 0.0, 0.8333, 0.3399], ["H", 0.0, 0.3333, 0.3399], ["Si", 0.0125, 0.5085, 0.9991], ["Si", 0.1699, 0.8346, 0.0003], ["Si", 0.0103, 0.0091, 0.9983], ["Si", 0.1742, 0.3356, 0.0002], ["Si", 0.3411, 0.672, 0.0013], ["Si", 0.3352, 0.1691, 0.0017], ["Si", 0.5048, 0.504, 0.0015], ["Si", 0.6693, 0.8374, 0.0019], ["Si", 0.5002, 0.0038, 0.0004], ["Si", 0.6621, 0.3304, 0.9986], ["Si", 0.8364, 0.6715, 0.0005], ["Si", 0.8353, 0.1757, 0.9993], ["C", 0.1727, 0.6712, 0.0145], ["C", 0.3343, 0.0012, 0.0142], ["C", 0.1699, 0.1697, 0.0148], ["C", 0.3372, 0.5028, 0.0139], ["C", 0.5053, 0.8405, 0.0142], ["C", 0.5028, 0.3367, 0.0143], ["C", 0.6709, 0.6713, 0.0151], ["C", 0.8392, 0.0069, 0.0113], ["C", 0.668, 0.1692, 0.0137], ["C", 0.8363, 0.5007, 0.0107], ["C", 0.0034, 0.8381, 0.0126], ["C", 0.0057, 0.3382, 0.0123], ["Si", 0.1675, 0.6673, 0.0551], ["Si", 0.3333, 0.9998, 0.0551], ["Si", 0.167, 0.1669, 0.0553], ["Si", 0.3337, 0.5, 0.055], ["Si", 0.5008, 0.8349, 0.0553], ["Si", 0.5006, 0.3339, 0.0551], ["Si", 0.6673, 0.6673, 0.0556], ["Si", 0.8348, 0.0016, 0.0542], ["Si", 0.6667, 0.1671, 0.0548], ["Si", 0.8336, 0.4997, 0.0539], ["Si", 0.0007, 0.8346, 0.0545], ["Si", 0.001, 0.3343, 0.0544], ["C", 0.1667, 0.5, 0.0683], ["C", 0.3333, 0.8333, 0.0683], ["C", 0.1667, 1.0, 0.0683], ["C", 0.3333, 0.3333, 0.0683], ["C", 0.5, 0.6667, 0.0683], ["C", 0.5, 0.1667, 0.0683], ["C", 0.6667, 0.5, 0.0683], ["C", 0.8333, 0.8333, 0.0683], ["C", 0.6667, 1.0, 0.0683], ["C", 0.8333, 0.3333, 0.0683], ["C", 0.0, 0.6667, 0.0683], ["C", 0.0, 0.1667, 0.0683], ["Si", 0.1667, 0.5, 0.1095], ["Si", 0.3333, 0.8333, 0.1095], ["Si", 0.1667, 1.0, 0.1095], ["Si", 0.3333, 0.3333, 0.1095], ["Si", 0.5, 0.6667, 0.1095], ["Si", 0.5, 0.1667, 0.1095], ["Si", 0.6667, 0.5, 0.1095], ["Si", 0.8333, 0.8333, 0.1095], ["Si", 0.6667, 1.0, 0.1095], ["Si", 0.8333, 0.3333, 0.1095], ["Si", 0.0, 0.6667, 0.1095], ["Si", 0.0, 0.1667, 0.1095], ["C", 0.1667, 0.6667, 0.1232], ["C", 0.3333, 0.0, 0.1232], ["C", 0.1667, 0.1667, 0.1232], ["C", 0.3333, 0.5, 0.1232], ["C", 0.5, 0.8333, 0.1232], ["C", 0.5, 0.3333, 0.1232], ["C", 0.6667, 0.6667, 0.1232], ["C", 0.8333, 0.0, 0.1232], ["C", 0.6667, 0.1667, 0.1232], ["C", 0.8333, 0.5, 0.1232], ["C", 0.0, 0.8333, 0.1232], ["C", 0.0, 0.3333, 0.1232], ["Si", 0.1667, 0.6667, 0.1642], ["Si", 0.3333, 0.0, 0.1642], ["Si", 0.1667, 0.1667, 0.1642], ["Si", 0.3333, 0.5, 0.1642], ["Si", 0.5, 0.8333, 0.1642], ["Si", 0.5, 0.3333, 0.1642], ["Si", 0.6667, 0.6667, 0.1642], ["Si", 0.8333, 0.0, 0.1642], ["Si", 0.6667, 0.1667, 0.1642], ["Si", 0.8333, 0.5, 0.1642], ["Si", 0.0, 0.8333, 0.1642], ["Si", 0.0, 0.3333, 0.1642], ["C", 1.0, 0.5, 0.1778], ["C", 0.1667, 0.8333, 0.1778], ["C", 0.0, 0.0, 0.1778], ["C", 0.1667, 0.3333, 0.1778], ["C", 0.3333, 0.6667, 0.1778], ["C", 0.3333, 0.1667, 0.1778], ["C", 0.5, 0.5, 0.1778], ["C", 0.6667, 0.8333, 0.1778], ["C", 0.5, 1.0, 0.1778], ["C", 0.6667, 0.3333, 0.1778], ["C", 0.8333, 0.6667, 0.1778], ["C", 0.8333, 0.1667, 0.1778], ["Si", 1.0, 0.5, 0.219], ["Si", 0.1667, 0.8333, 0.219], ["Si", 0.0, 0.0, 0.219], ["Si", 0.1667, 0.3333, 0.219], ["Si", 0.3333, 0.6667, 0.219], ["Si", 0.3333, 0.1667, 0.219], ["Si", 0.5, 0.5, 0.219], ["Si", 0.6667, 0.8333, 0.219], ["Si", 0.5, 1.0, 0.219], ["Si", 0.6667, 0.3333, 0.219], ["Si", 0.8333, 0.6667, 0.219], ["Si", 0.8333, 0.1667, 0.219], ["C", 0.1667, 0.6667, 0.2327], ["C", 0.3333, 0.0, 0.2327], ["C", 0.1667, 0.1667, 0.2327], ["C", 0.3333, 0.5, 0.2327], ["C", 0.5, 0.8333, 0.2327], ["C", 0.5, 0.3333, 0.2327], ["C", 0.6667, 0.6667, 0.2327], ["C", 0.8333, 0.0, 0.2327], ["C", 0.6667, 0.1667, 0.2327], ["C", 0.8333, 0.5, 0.2327], ["C", 0.0, 0.8333, 0.2327], ["C", 0.0, 0.3333, 0.2327], ["H", 0.1667, 0.6667, 0.2559], ["H", 0.3333, 0.0, 0.2559], ["H", 0.1667, 0.1667, 0.2559], ["H", 0.3333, 0.5, 0.2559], ["H", 0.5, 0.8333, 0.2559], ["H", 0.5, 0.3333, 0.2559], ["H", 0.6667, 0.6667, 0.2559], ["H", 0.8333, 0.0, 0.2559], ["H", 0.6667, 0.1667, 0.2559], ["H", 0.8333, 0.5, 0.2559], ["H", 0.0, 0.8333, 0.2559], ["H", 0.0, 0.3333, 0.2559], ["N", 0.9684, 0.6326, 0.6819], ["Si", 0.6682, 0.7009, 0.7137], ["O", 0.3257, 0.8073, 0.8697], ["O", 0.935, 0.9785, 0.822], ["O", 0.3662, 0.8391, 0.729], ["O", 0.4388, 0.4615, 0.8309], ["O", 0.5593, 0.9515, 0.9077], ["O", 0.8358, 0.7614, 0.7258], ["O", 0.7855, 0.9249, 0.7738], ["O", 0.3959, 0.2328, 0.8652], ["O", 0.9138, 0.3632, 0.7033], ["N", 0.9681, 0.1822, 0.9161], ["O", 0.7593, 0.4408, 0.7768], ["Si", 0.1922, 0.1818, 0.9497], ["O", 0.9456, 0.2325, 0.8526], ["Si", 0.6055, 0.6175, 0.8232], ["O", 0.5619, 0.957, 0.7692], ["O", 0.6695, 0.8029, 0.6295], ["Si", 0.6964, 0.9594, 0.7484], ["O", 0.9862, 0.1811, 0.682], ["O", 0.1877, 0.3205, 0.9647], ["Si", 0.8837, 0.2513, 0.9316], ["O", 0.6489, 0.7937, 0.8234], ["O", 0.4851, 0.9583, 0.6353], ["Si", 0.9298, 0.2246, 0.714], ["Si", 0.997, 0.5337, 0.7083], ["Si", 0.5081, 0.3421, 0.6431], ["O", 0.3166, 0.1827, 0.8113], ["O", 0.822, 0.6607, 0.6304], ["N", 0.6477, 0.6266, 0.8632], ["O", 0.1687, 0.5882, 0.7096], ["Si", 0.781, 0.9399, 0.8088], ["Si", 0.8156, 0.6508, 0.8574], ["O", 0.3141, 0.6873, 0.6323], ["Hf", 0.0865, 0.2694, 0.882], ["O", 0.2224, 0.09, 0.6713], ["O", 0.4002, 0.0953, 0.7122], ["Si", 0.3417, 0.6872, 0.716], ["O", 0.2591, 0.9645, 0.7769], ["Si", 0.0916, 0.955, 0.656], ["N", 0.3338, 0.1655, 0.9642], ["Si", 0.2678, 0.6585, 0.8879], ["O", 0.8265, 0.1997, 0.964], ["Si", 0.036, 0.962, 0.8464], ["O", 0.2418, 0.2235, 0.915], ["O", 0.0754, 0.2922, 0.7347], ["Si", 0.5647, 0.0094, 0.8017], ["Si", 0.7449, 0.4314, 0.8116], ["N", 0.4564, 0.1458, 0.9129], ["Si", 0.9965, 0.1828, 0.648], ["O", 0.977, 0.8109, 0.7751], ["Si", 0.9561, 0.5124, 0.8959], ["O", 0.3612, 0.6844, 0.9668], ["O", 0.6601, 0.8143, 0.9654], ["Si", 0.3496, 0.1927, 0.6944], ["O", 0.1393, 0.3136, 0.632], ["O", 0.2939, 0.8738, 0.6766], ["O", 0.2655, 0.7274, 0.9224], ["O", 0.3255, 0.3698, 0.7648], ["Hf", 0.485, 0.7793, 0.9312], ["O", 0.0477, 0.5318, 0.9636], ["O", 0.6738, 0.1654, 0.8643], ["O", 0.0132, 0.0314, 0.6333], ["Si", 0.9684, 0.7564, 0.7073], ["Si", 0.3839, 0.8154, 0.6576], ["O", 0.5846, 0.3216, 0.8237], ["Si", 0.6578, 0.661, 0.6464], ["N", 0.7778, 0.6049, 0.8206], ["O", 0.5304, 0.5256, 0.9659], ["O", 0.4893, 0.3151, 0.6771], ["N", 0.4094, 0.6302, 0.8962], ["O", 0.5007, 0.4307, 0.9058], ["Si", 0.432, 0.307, 0.8322], ["N", 0.7316, 0.0702, 0.8153], ["O", 0.9399, 0.8145, 0.865], ["Si", 0.2942, 0.0182, 0.8103], ["O", 0.8406, 0.3651, 0.8244], ["Si", 0.9746, 0.6603, 0.6467], ["O", 0.3638, 0.2085, 0.6278], ["N", 0.1056, 0.5038, 0.8845], ["N", 0.131, 0.8795, 0.7236], ["O", 0.6247, 0.8134, 0.7276], ["Si", 0.4636, 0.5303, 0.7581], ["Hf", 0.4795, 0.0215, 0.8771], ["Si", 0.1225, 0.6813, 0.9433], ["O", 0.8503, 0.3654, 0.916], ["O", 0.3798, 0.5994, 0.7393], ["O", 0.1572, 0.9313, 0.8319], ["Si", 0.1159, 0.9343, 0.7585], ["O", 0.2861, 0.2701, 0.7137], ["Si", 0.4022, 0.2593, 0.9], ["O", 0.0434, 0.0378, 0.9627], ["Si", 0.5434, 0.5893, 0.8922], ["O", 0.1044, 0.1058, 0.8657], ["N", 0.6584, 0.6583, 0.6803], ["O", 0.6482, 0.3346, 0.6302], ["Si", 0.478, 0.1537, 0.9493], ["O", 0.6246, 0.2965, 0.9636], ["O", 0.9862, 0.5314, 0.6299], ["O", 0.9672, 0.863, 0.6786], ["Si", 0.7979, 0.2114, 0.8399], ["O", 0.8195, 0.6799, 0.9644], ["N", 0.11, 0.8318, 0.6336], ["Si", 0.2978, 0.9205, 0.7114], ["O", 0.9368, 0.6043, 0.7324], ["O", 0.4891, 0.0146, 0.9642], ["Hf", 0.7877, 0.6339, 0.7672], ["O", 0.853, 0.1621, 0.6313], ["O", 0.8551, 0.5366, 0.873], ["Si", 0.1981, 0.2536, 0.7436], ["O", 0.4224, 0.7331, 0.6832], ["N", 0.4401, 0.0087, 0.8224], ["O", 0.1223, 0.0903, 0.7561], ["N", 0.7832, 0.0992, 0.728], ["N", 0.5261, 0.5028, 0.6306], ["O", 0.5911, 0.5495, 0.7339], ["N", 0.5849, 0.6003, 0.7852], ["Si", 0.6716, 0.6702, 0.9536], ["O", 0.0022, 0.6477, 0.9188], ["O", 0.1622, 0.8173, 0.9646], ["O", 0.6461, 0.6982, 0.9202]]}, "structure_after_r2scan": {"lattice_angstrom": [[9.228, 5.328, 0.0], [-9.228, 5.328, 0.0], [0.0, 0.0, 45.995]], "sites_fractional": [["Si", 0.9967, 0.5028, 0.5948], ["Si", 0.1584, 0.8336, 0.597], ["Si", 0.9998, 0.0016, 0.595], ["Si", 0.1626, 0.3312, 0.5967], ["Si", 0.3282, 0.668, 0.597], ["Si", 0.3377, 0.172, 0.5938], ["Si", 0.5004, 0.4982, 0.5944], ["Si", 0.6649, 0.8268, 0.595], ["Si", 0.496, 0.9889, 0.5998], ["Si", 0.6635, 0.3307, 0.5951], ["Si", 0.8282, 0.6629, 0.5933], ["Si", 0.8334, 0.165, 0.5965], ["C", 0.1641, 0.6691, 0.5822], ["C", 0.3322, 0.9979, 0.5845], ["C", 0.1659, 0.1666, 0.582], ["C", 0.3297, 0.4993, 0.584], ["C", 0.4986, 0.8298, 0.5828], ["C", 0.5012, 0.3339, 0.5795], ["C", 0.6649, 0.6643, 0.5802], ["C", 0.8318, 0.9983, 0.5826], ["C", 0.6631, 0.1606, 0.5847], ["C", 0.8294, 0.4973, 0.5811], ["C", 0.9951, 0.8336, 0.5816], ["C", 0.9979, 0.3345, 0.5827], ["Si", 0.1666, 0.6676, 0.5413], ["Si", 0.3335, 0.9989, 0.542], ["Si", 0.1664, 0.1668, 0.5409], ["Si", 0.3322, 0.4998, 0.5418], ["Si", 0.4996, 0.8328, 0.5416], ["Si", 0.5007, 0.3338, 0.54], ["Si", 0.6664, 0.666, 0.5401], ["Si", 0.833, 0.9994, 0.5412], ["Si", 0.6654, 0.1647, 0.5421], ["Si", 0.8321, 0.4992, 0.5405], ["Si", 0.9991, 0.8338, 0.5407], ["Si", 0.9997, 0.3338, 0.5414], ["C", 0.1667, 0.5, 0.5275], ["C", 0.3333, 0.8333, 0.5275], ["C", 0.1667, 1.0, 0.5275], ["C", 0.3333, 0.3333, 0.5275], ["C", 0.5, 0.6667, 0.5275], ["C", 0.5, 0.1667, 0.5275], ["C", 0.6667, 0.5, 0.5275], ["C", 0.8333, 0.8333, 0.5275], ["C", 0.6667, 1.0, 0.5275], ["C", 0.8333, 0.3333, 0.5275], ["C", 0.0, 0.6667, 0.5275], ["C", 0.0, 0.1667, 0.5275], ["Si", 0.1667, 0.5, 0.4863], ["Si", 0.3333, 0.8333, 0.4863], ["Si", 0.1667, 1.0, 0.4863], ["Si", 0.3333, 0.3333, 0.4863], ["Si", 0.5, 0.6667, 0.4863], ["Si", 0.5, 0.1667, 0.4863], ["Si", 0.6667, 0.5, 0.4863], ["Si", 0.8333, 0.8333, 0.4863], ["Si", 0.6667, 1.0, 0.4863], ["Si", 0.8333, 0.3333, 0.4863], ["Si", 0.0, 0.6667, 0.4863], ["Si", 0.0, 0.1667, 0.4863], ["C", 0.1667, 0.6667, 0.4726], ["C", 0.3333, 0.0, 0.4726], ["C", 0.1667, 0.1667, 0.4726], ["C", 0.3333, 0.5, 0.4726], ["C", 0.5, 0.8333, 0.4726], ["C", 0.5, 0.3333, 0.4726], ["C", 0.6667, 0.6667, 0.4726], ["C", 0.8333, 0.0, 0.4726], ["C", 0.6667, 0.1667, 0.4726], ["C", 0.8333, 0.5, 0.4726], ["C", 0.0, 0.8333, 0.4726], ["C", 0.0, 0.3333, 0.4726], ["Si", 0.1667, 0.6667, 0.4316], ["Si", 0.3333, 0.0, 0.4316], ["Si", 0.1667, 0.1667, 0.4316], ["Si", 0.3333, 0.5, 0.4316], ["Si", 0.5, 0.8333, 0.4316], ["Si", 0.5, 0.3333, 0.4316], ["Si", 0.6667, 0.6667, 0.4316], ["Si", 0.8333, 0.0, 0.4316], ["Si", 0.6667, 0.1667, 0.4316], ["Si", 0.8333, 0.5, 0.4316], ["Si", 0.0, 0.8333, 0.4316], ["Si", 0.0, 0.3333, 0.4316], ["C", 1.0, 0.5, 0.418], ["C", 0.1667, 0.8333, 0.418], ["C", 0.0, 0.0, 0.418], ["C", 0.1667, 0.3333, 0.418], ["C", 0.3333, 0.6667, 0.418], ["C", 0.3333, 0.1667, 0.418], ["C", 0.5, 0.5, 0.418], ["C", 0.6667, 0.8333, 0.418], ["C", 0.5, 1.0, 0.418], ["C", 0.6667, 0.3333, 0.418], ["C", 0.8333, 0.6667, 0.418], ["C", 0.8333, 0.1667, 0.418], ["Si", 1.0, 0.5, 0.3768], ["Si", 0.1667, 0.8333, 0.3768], ["Si", 0.0, 0.0, 0.3768], ["Si", 0.1667, 0.3333, 0.3768], ["Si", 0.3333, 0.6667, 0.3768], ["Si", 0.3333, 0.1667, 0.3768], ["Si", 0.5, 0.5, 0.3768], ["Si", 0.6667, 0.8333, 0.3768], ["Si", 0.5, 1.0, 0.3768], ["Si", 0.6667, 0.3333, 0.3768], ["Si", 0.8333, 0.6667, 0.3768], ["Si", 0.8333, 0.1667, 0.3768], ["C", 0.1667, 0.6667, 0.3631], ["C", 0.3333, 0.0, 0.3631], ["C", 0.1667, 0.1667, 0.3631], ["C", 0.3333, 0.5, 0.3631], ["C", 0.5, 0.8333, 0.3631], ["C", 0.5, 0.3333, 0.3631], ["C", 0.6667, 0.6667, 0.3631], ["C", 0.8333, 0.0, 0.3631], ["C", 0.6667, 0.1667, 0.3631], ["C", 0.8333, 0.5, 0.3631], ["C", 0.0, 0.8333, 0.3631], ["C", 0.0, 0.3333, 0.3631], ["H", 0.1667, 0.6667, 0.3399], ["H", 0.3333, 0.0, 0.3399], ["H", 0.1667, 0.1667, 0.3399], ["H", 0.3333, 0.5, 0.3399], ["H", 0.5, 0.8333, 0.3399], ["H", 0.5, 0.3333, 0.3399], ["H", 0.6667, 0.6667, 0.3399], ["H", 0.8333, 0.0, 0.3399], ["H", 0.6667, 0.1667, 0.3399], ["H", 0.8333, 0.5, 0.3399], ["H", 0.0, 0.8333, 0.3399], ["H", 0.0, 0.3333, 0.3399], ["Si", 0.0099, 0.503, 0.9994], ["Si", 0.1672, 0.8297, 0.9996], ["Si", 0.0079, 0.0063, 0.9985], ["Si", 0.1733, 0.3334, 0.0005], ["Si", 0.339, 0.669, 0.0013], ["Si", 0.3286, 0.1658, 0.9999], ["Si", 0.5025, 0.5007, 0.0014], ["Si", 0.6671, 0.8338, 0.0018], ["Si", 0.4972, 0.0011, 0.0003], ["Si", 0.6582, 0.3262, 0.9983], ["Si", 0.8353, 0.6685, 0.0005], ["Si", 0.8335, 0.1703, 0.0001], ["C", 0.1703, 0.6676, 0.0146], ["C", 0.3308, 0.9986, 0.0137], ["C", 0.167, 0.1671, 0.0151], ["C", 0.3362, 0.5011, 0.0142], ["C", 0.5036, 0.8381, 0.0142], ["C", 0.499, 0.333, 0.0139], ["C", 0.6694, 0.6683, 0.0151], ["C", 0.8363, 0.0025, 0.012], ["C", 0.6664, 0.1664, 0.0137], ["C", 0.8341, 0.4975, 0.0106], ["C", 0.0022, 0.8352, 0.0125], ["C", 0.0034, 0.3341, 0.0129], ["Si", 0.1673, 0.6669, 0.0549], ["Si", 0.3324, 0.9994, 0.0546], ["Si", 0.1669, 0.1665, 0.0551], ["Si", 0.3336, 0.4997, 0.0549], ["Si", 0.5007, 0.8347, 0.055], ["Si", 0.4995, 0.333, 0.0546], ["Si", 0.6671, 0.6668, 0.0554], ["Si", 0.8342, 0.0006, 0.0542], ["Si", 0.6663, 0.1666, 0.0546], ["Si", 0.833, 0.4989, 0.0537], ["Si", 0.0007, 0.8342, 0.0542], ["Si", 0.0008, 0.3336, 0.0544], ["C", 0.1667, 0.5, 0.0683], ["C", 0.3333, 0.8333, 0.0683], ["C", 0.1667, 1.0, 0.0683], ["C", 0.3333, 0.3333, 0.0683], ["C", 0.5, 0.6667, 0.0683], ["C", 0.5, 0.1667, 0.0683], ["C", 0.6667, 0.5, 0.0683], ["C", 0.8333, 0.8333, 0.0683], ["C", 0.6667, 1.0, 0.0683], ["C", 0.8333, 0.3333, 0.0683], ["C", 0.0, 0.6667, 0.0683], ["C", 0.0, 0.1667, 0.0683], ["Si", 0.1667, 0.5, 0.1095], ["Si", 0.3333, 0.8333, 0.1095], ["Si", 0.1667, 1.0, 0.1095], ["Si", 0.3333, 0.3333, 0.1095], ["Si", 0.5, 0.6667, 0.1095], ["Si", 0.5, 0.1667, 0.1095], ["Si", 0.6667, 0.5, 0.1095], ["Si", 0.8333, 0.8333, 0.1095], ["Si", 0.6667, 1.0, 0.1095], ["Si", 0.8333, 0.3333, 0.1095], ["Si", 0.0, 0.6667, 0.1095], ["Si", 0.0, 0.1667, 0.1095], ["C", 0.1667, 0.6667, 0.1232], ["C", 0.3333, 0.0, 0.1232], ["C", 0.1667, 0.1667, 0.1232], ["C", 0.3333, 0.5, 0.1232], ["C", 0.5, 0.8333, 0.1232], ["C", 0.5, 0.3333, 0.1232], ["C", 0.6667, 0.6667, 0.1232], ["C", 0.8333, 0.0, 0.1232], ["C", 0.6667, 0.1667, 0.1232], ["C", 0.8333, 0.5, 0.1232], ["C", 0.0, 0.8333, 0.1232], ["C", 0.0, 0.3333, 0.1232], ["Si", 0.1667, 0.6667, 0.1642], ["Si", 0.3333, 0.0, 0.1642], ["Si", 0.1667, 0.1667, 0.1642], ["Si", 0.3333, 0.5, 0.1642], ["Si", 0.5, 0.8333, 0.1642], ["Si", 0.5, 0.3333, 0.1642], ["Si", 0.6667, 0.6667, 0.1642], ["Si", 0.8333, 0.0, 0.1642], ["Si", 0.6667, 0.1667, 0.1642], ["Si", 0.8333, 0.5, 0.1642], ["Si", 0.0, 0.8333, 0.1642], ["Si", 0.0, 0.3333, 0.1642], ["C", 1.0, 0.5, 0.1778], ["C", 0.1667, 0.8333, 0.1778], ["C", 0.0, 0.0, 0.1778], ["C", 0.1667, 0.3333, 0.1778], ["C", 0.3333, 0.6667, 0.1778], ["C", 0.3333, 0.1667, 0.1778], ["C", 0.5, 0.5, 0.1778], ["C", 0.6667, 0.8333, 0.1778], ["C", 0.5, 1.0, 0.1778], ["C", 0.6667, 0.3333, 0.1778], ["C", 0.8333, 0.6667, 0.1778], ["C", 0.8333, 0.1667, 0.1778], ["Si", 1.0, 0.5, 0.219], ["Si", 0.1667, 0.8333, 0.219], ["Si", 0.0, 0.0, 0.219], ["Si", 0.1667, 0.3333, 0.219], ["Si", 0.3333, 0.6667, 0.219], ["Si", 0.3333, 0.1667, 0.219], ["Si", 0.5, 0.5, 0.219], ["Si", 0.6667, 0.8333, 0.219], ["Si", 0.5, 1.0, 0.219], ["Si", 0.6667, 0.3333, 0.219], ["Si", 0.8333, 0.6667, 0.219], ["Si", 0.8333, 0.1667, 0.219], ["C", 0.1667, 0.6667, 0.2327], ["C", 0.3333, 0.0, 0.2327], ["C", 0.1667, 0.1667, 0.2327], ["C", 0.3333, 0.5, 0.2327], ["C", 0.5, 0.8333, 0.2327], ["C", 0.5, 0.3333, 0.2327], ["C", 0.6667, 0.6667, 0.2327], ["C", 0.8333, 0.0, 0.2327], ["C", 0.6667, 0.1667, 0.2327], ["C", 0.8333, 0.5, 0.2327], ["C", 0.0, 0.8333, 0.2327], ["C", 0.0, 0.3333, 0.2327], ["H", 0.1667, 0.6667, 0.2559], ["H", 0.3333, 0.0, 0.2559], ["H", 0.1667, 0.1667, 0.2559], ["H", 0.3333, 0.5, 0.2559], ["H", 0.5, 0.8333, 0.2559], ["H", 0.5, 0.3333, 0.2559], ["H", 0.6667, 0.6667, 0.2559], ["H", 0.8333, 0.0, 0.2559], ["H", 0.6667, 0.1667, 0.2559], ["H", 0.8333, 0.5, 0.2559], ["H", 0.0, 0.8333, 0.2559], ["H", 0.0, 0.3333, 0.2559], ["N", 0.9712, 0.621, 0.6818], ["Si", 0.6734, 0.6892, 0.7143], ["O", 0.3198, 0.7911, 0.8696], ["O", 0.9318, 0.9583, 0.8235], ["O", 0.3694, 0.8247, 0.729], ["O", 0.4466, 0.4452, 0.8311], ["O", 0.551, 0.935, 0.9078], ["O", 0.8409, 0.7481, 0.7259], ["O", 0.7924, 0.9185, 0.7745], ["O", 0.4044, 0.2186, 0.8644], ["O", 0.9178, 0.3499, 0.7029], ["N", 0.0194, 0.1947, 0.9228], ["O", 0.7768, 0.4271, 0.7775], ["Si", 0.1663, 0.1819, 0.9457], ["O", 0.926, 0.2008, 0.86], ["Si", 0.611, 0.6004, 0.8226], ["O", 0.5661, 0.9443, 0.77], ["O", 0.6698, 0.799, 0.6299], ["Si", 0.7011, 0.9483, 0.749], ["O", 0.9892, 0.1682, 0.6822], ["O", 0.1915, 0.3244, 0.9656], ["Si", 0.9064, 0.2442, 0.934], ["O", 0.6459, 0.7737, 0.8223], ["O", 0.4867, 0.9526, 0.6353], ["Si", 0.9319, 0.2113, 0.7144], ["Si", 0.0011, 0.5203, 0.7077], ["Si", 0.509, 0.3388, 0.6438], ["O", 0.3181, 0.1658, 0.8111], ["O", 0.8243, 0.6574, 0.6308], ["N", 0.6542, 0.6192, 0.863], ["O", 0.1733, 0.575, 0.7086], ["Si", 0.7801, 0.9225, 0.8095], ["Si", 0.8179, 0.6335, 0.8579], ["O", 0.3159, 0.6821, 0.6321], ["Hf", 0.0975, 0.2598, 0.8818], ["O", 0.2274, 0.0802, 0.6713], ["O", 0.405, 0.083, 0.7124], ["Si", 0.3457, 0.6737, 0.7155], ["O", 0.2595, 0.9463, 0.7771], ["Si", 0.0945, 0.9472, 0.6563], ["N", 0.3197, 0.16, 0.9627], ["Si", 0.2675, 0.6416, 0.8868], ["O", 0.8279, 0.1855, 0.9643], ["Si", 0.036, 0.9434, 0.8471], ["O", 0.2542, 0.2292, 0.9126], ["O", 0.0767, 0.2775, 0.7353], ["Si", 0.5647, 0.9925, 0.8026], ["Si", 0.7541, 0.4147, 0.812], ["N", 0.4527, 0.1332, 0.9131], ["Si", 0.9979, 0.1757, 0.6484], ["O", 0.9777, 0.7952, 0.7753], ["Si", 0.9571, 0.4914, 0.8951], ["O", 0.3584, 0.6805, 0.9669], ["O", 0.659, 0.8094, 0.9652], ["Si", 0.3536, 0.1804, 0.6949], ["O", 0.1388, 0.308, 0.6322], ["O", 0.2956, 0.8624, 0.6769], ["O", 0.2612, 0.7061, 0.9218], ["O", 0.3283, 0.3563, 0.765], ["Hf", 0.482, 0.7645, 0.9307], ["O", 0.0462, 0.5172, 0.9641], ["O", 0.6625, 0.151, 0.8653], ["O", 0.0152, 0.0252, 0.6336], ["Si", 0.9731, 0.7441, 0.7075], ["Si", 0.3878, 0.8083, 0.6576], ["O", 0.5889, 0.3026, 0.8213], ["Si", 0.6595, 0.6578, 0.6469], ["N", 0.7819, 0.5858, 0.8213], ["O", 0.5297, 0.5235, 0.9658], ["O", 0.4914, 0.3059, 0.6775], ["N", 0.408, 0.6125, 0.8956], ["O", 0.5153, 0.4236, 0.9048], ["Si", 0.4389, 0.2903, 0.8311], ["N", 0.7294, 0.051, 0.8175], ["O", 0.9454, 0.7961, 0.8662], ["Si", 0.2944, 0.0008, 0.8105], ["O", 0.8449, 0.3455, 0.8266], ["Si", 0.9773, 0.6552, 0.6469], ["O", 0.3635, 0.2087, 0.6281], ["N", 0.1069, 0.4858, 0.8831], ["N", 0.1348, 0.8675, 0.7238], ["O", 0.6294, 0.7994, 0.7289], ["Si", 0.4684, 0.515, 0.7577], ["Hf", 0.4695, 0.0065, 0.8772], ["Si", 0.1208, 0.665, 0.9432], ["O", 0.8605, 0.3382, 0.9147], ["O", 0.3843, 0.5838, 0.7383], ["O", 0.1581, 0.9161, 0.8323], ["Si", 0.1172, 0.9195, 0.7589], ["O", 0.2873, 0.2547, 0.7142], ["Si", 0.4105, 0.253, 0.8992], ["O", 0.0344, 0.0332, 0.9635], ["Si", 0.5475, 0.5796, 0.8915], ["O", 0.1049, 0.0901, 0.8662], ["N", 0.6641, 0.6521, 0.6805], ["O", 0.6475, 0.3297, 0.6305], ["Si", 0.4663, 0.1466, 0.9495], ["O", 0.6165, 0.2892, 0.9637], ["O", 0.9867, 0.5262, 0.6297], ["O", 0.9711, 0.8518, 0.6787], ["Si", 0.7908, 0.1896, 0.8424], ["O", 0.8191, 0.676, 0.9644], ["N", 0.112, 0.8255, 0.6336], ["Si", 0.3013, 0.9078, 0.7118], ["O", 0.9423, 0.5903, 0.7323], ["O", 0.4825, 0.0104, 0.9646], ["Hf", 0.794, 0.614, 0.7666], ["O", 0.8552, 0.1572, 0.6317], ["O", 0.8497, 0.5139, 0.8738], ["Si", 0.1994, 0.2389, 0.7442], ["O", 0.4281, 0.7248, 0.6827], ["N", 0.4386, 0.9904, 0.823], ["O", 0.1245, 0.0761, 0.7569], ["N", 0.7835, 0.0865, 0.728], ["N", 0.5284, 0.4996, 0.6311], ["O", 0.5955, 0.5338, 0.7332], ["N", 0.5911, 0.5803, 0.7847], ["Si", 0.672, 0.666, 0.9533], ["O", 0.9985, 0.623, 0.9187], ["O", 0.1548, 0.8015, 0.964], ["O", 0.6464, 0.6908, 0.9199]]}, "definitions": "The barrier for holes is the channel's valence edge less the insulator's, and that for electrons is the insulator's conduction edge less the channel's. By our own rule, the glass's valence edge passes over one filled level for every 20 anions, which in oxides usually puts it 0.2 to 0.7 eV under the highest, and with nitrogen can put it further. Its conduction edge passes over up to as many empty levels that are spread over fewer than ten atoms.", "run_times": ["r²SCAN and HSE06 on the channel's crystal (8 atoms): 8 s on 16 vCPUs (Intel Xeon).", "melt, quench and vibrations of the glass with PET-MAD, 6 runs (113 atoms): 2,670 to 3,103 s each on 4 vCPUs (AMD EPYC).", "r²SCAN relaxation of the glass in the DFT code, 6 runs (113 atoms): 217 to 506 s each on 16 vCPUs (Intel Xeon).", "levels of the glass in the DFT code, once with HSE06 and twice with dielectric-dependent PBE0, 6 runs (113 atoms): 261 to 676 s each on 16 vCPUs (Intel Xeon).", "melt and quench of the insulator on the channel with PET-MAD, 10 runs (289 atoms): 1,515 to 3,102 s each on 16 vCPUs (AMD EPYC).", "r²SCAN relaxation of the stack in the DFT code, 10 runs (385 atoms): 220 to 1,001 s each on 16 vCPUs (Intel Xeon)."]}